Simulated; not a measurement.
{"formula": "Li4PtRhO6", "space_group": "C2", "property": "refractive index and optical absorption", "method": {"name": "r²SCAN by independent particles, moved to HSE06's gap, without excitons, local fields, phonons or spin–orbit coupling", "program": "dft", "known_error": "We have no test on magnets, and in our tests on 54 other crystals with direct gaps over 1.2 eV, it missed the refractive index measured below the gap by 3% on average."}, "notes": ["Spin–orbit coupling, which is left out, may change the gap and this spectrum.", "The onsets share the error of HSE06's gap. In our one test on a magnet of a 4d or 5d metal HSE06's gap was about 2 eV wider than the measured one, and in 44 magnetic insulators of 3d metals it missed by 0.7 eV on average.", "The remaining notes are on the crystal's structure and ground state.", "The magnetic orders were compared without spin–orbit coupling, which is strong on Rh, and can change which is lowest.", "r²SCAN can choose the wrong magnetic order, or give one to a crystal that really has none."], "caution": "Some of these results are doubtful; see the notes after them.", "structure": {"cell": {"a": 5.189, "b": 8.804, "c": 5.091, "beta": 110.08}, "sites": [["Li", "2a", 0, 0, 0], ["Li", "2a", 0, 0.3181, 0], ["Li", "2a", 0, 0.647, 0], ["Li", "2b", 0, 0.1508, 0.5], ["Pt", "2b", 0, 0.8211, 0.5], ["Rh", "2b", 0, 0.4867, 0.5], ["O", "4c", 0.2363, 0.6534, 0.7397], ["O", "4c", 0.2492, 0.4816, 0.2642], ["O", "4c", 0.2492, 0.8313, 0.2715]], "relaxed_in": "r²SCAN", "starting_structure": "a calculated one from the Open Quantum Materials Database"}, "values": {"refractive_index_at_long_wavelengths": 2.54, "electronic_permittivity": 6.44, "refractive_index_at_589_nm": 2.27, "refractive_index_at_589_nm_by_polarisation": {"along b": 2.02, "nearly perpendicular to the ab plane": 2.1, "at 9° from a": 2.63}, "birefringence_at_long_wavelengths": 0.471, "birefringence_at_589_nm": 0.613, "abbe_number": null, "onset_of_direct_absorption_at_1_per_μm_eV": 1.65, "onset_above_band_gap_eV": 0.06, "onset_of_direct_absorption_at_10_per_μm_eV": 1.68, "direct_absorption_at_589_nm_per_μm": 1.1, "efficiency_of_an_ideal_solar_cell_0.5_μm_thick_by_direct_absorption_percent": 27.4}, "ground_state": {"method": "r²SCAN", "program": "dft", "energy_above_hull_meV_per_atom": 9, "magnetic_order": "antiferromagnetic"}, "notes_on_the_results": {"notes": ["Every transition is moved up by 1.31 eV, which makes the least direct gap 1.65 eV, as in HSE06. The band gap in HSE06 is 1.59 eV, and without phonons nothing is absorbed between the two.", "The transition across r²SCAN's least direct gap is forbidden or nearly so: its Kane energy 2|p|²/m is under 0.01 eV. No transition at that point up to 3.0 eV higher has a mean Kane energy of 1 eV. But absorption is strong just above that gap, so the transition across the least direct gap doesn't describe the edge.", "Some polarisation reaches 1 per μm at 1.65 eV, and at 1.79 eV all of them do, a spread of 0.14 eV. The first polarisation lies along b and the last nearly perpendicular to the ab plane, 90° apart.", "Up to 9 eV, the mean ε₂, smoothed by 0.1 eV, has peaks of 6.2 at 1.8 eV, 4.6 at 2.4 eV, 4.0 at 4.6 eV and 11 at 6.7 eV.", "Light of 589 nm lies above the direct gap, so the index there is the real part of a complex one, which we haven't tested and which can change fast with the wavelength. The mean index doesn't rise from 656 nm to 486, where it is 1.83 and 1.47, so it has no Abbe number.", "Sunlight (AM1.5G) offers 25.9 mA/cm² above the band gap of 1.59 eV, of which a film 500 nm thick on a mirror, with no reflection at its front, absorbs 23.1 by direct transitions. With only the radiative loss of a perfect absorber with that gap, a film's efficiency would be 27.4%. That is as uncertain as the absorption near the edge.", "The shift exceeds the gap that it corrects, so the strength of the absorption near the edge is uncertain. Where that absorption is strong, the index is uncertain too, even at long wavelengths. In a magnet one shift for all transitions is crude, and those within an ion's own shell, which colour many such crystals, are missing. If p, d or f levels of Pt form a band edge, spin–orbit coupling mixes them, which can brighten a weak or forbidden transition, though not one that parity forbids, and can shrink the spread between polarisations.", "HSE06 can hold up moments and open a false gap in a compound of a 4d or 5d metal that is really a metal, as many ruthenates and molybdates are.", "The remaining notes are on the crystal's structure and ground state.", "Without a U, the gap in r²SCAN of a compound with moments on an open d shell can be several times too narrow."]}, "run_times": {"this_property": ["HSE06 single point with band energies (24 atoms, 32 k-points, bands at 5 k-points, spin-polarised): 76 s on 16 vCPUs (Intel Xeon).", "r²SCAN single point with independent-particle optics (24 atoms, 196 k-points, 98-point k-mesh for the optics, 159 bands, k·p interpolation between the k-points, spin-polarised): 2.0 min on 16 vCPUs (Intel Xeon).", "r²SCAN single point with independent-particle optics (24 atoms, 196 k-points, 1 k-point for the optics, 47 empty bands, spin-polarised): 35 s on 16 vCPUs (AMD EPYC).", "Together these used 62 vCPU-minutes."]}}